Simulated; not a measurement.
{"formula": "LaAu10Al2", "space_group": "Fmmm", "property": "Bader charges", "method": {"name": "r²SCAN, with Bader's analysis of the density", "program": "our DFT code", "known_error": "In our tests on over 100 crystals, our DFT code's and VASP's mean charges of an element differed by 0.01 e in the median, and by about 0.3 e at most, in perchlorates, where our DFT code's match a calculation with all the electrons."}, "notes": ["Sites are numbered by element in the order of the structure's list, and are given only where an element's atoms differ by 0.05 e or more.", "A Bader charge is not an oxidation state: in a salt it's usually smaller, and in an alloy it also counts how the atoms share the space.", "Our own script averages the atoms' charges, and gives any maximum of the density on a bond between two like atoms of a non-metal or metalloid to those atoms.", "Electrons between the atoms, as in an electride, count as an atom's unless the density has a maximum there.", "The values leave out spin–orbit coupling."], "structure": {"cell": {"a": 5.545, "b": 12.485, "c": 14.22}, "sites": [["La", "4a", 0, 0, 0], ["Au", "8e", 0.25, 0.25, 0], ["Au", "16m", 0, 0.1117, 0.378], ["Au", "16m", 0, 0.158, 0.1698], ["Al", "8d", 0.25, 0, 0.25]], "relaxed_in": "r²SCAN", "starting_structure": "a calculated one from the Alexandria database"}, "values": {"mean_charges_e": {"La": 1.81, "Au": -0.59, "Al": 2.03}, "charges_of_unlike_sites_e": {"Au1": -0.22, "Au2": -0.64, "Au3": -0.71}, "mean_basin_volumes_Å3": {"La": 20.9, "Au": 21.4, "Al": 5.8}}, "ground_state": {"method": "r²SCAN", "program": "our DFT code", "energy_above_hull_meV_per_atom": 15, "magnetic_order": "none"}, "run_times": {"this_property": ["Our DFT code, r²SCAN single point with Bader charges (13 atoms, 384 k-points): 18 s on 16 vCPUs (AMD EPYC)."]}}